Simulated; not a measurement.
{"formula": "K3PaGe2O8", "space_group": "P-3m1", "property": "relaxed structure and formation energy", "method": {"name": "r²SCAN", "program": "dft", "known_error": "On compounds of Pa to Cm in our tests, with or without rVV10, it missed over 50 measured formation enthalpies by 0.07 to 0.08 eV per atom and 147 volumes by 2.2% on average. Its competing phases and elements may have used any of our builds. Put on one zero, their energies agreed within 0.13 meV per atom in nine of ten, but about one magnetic run in fifty ended in another state."}, "notes": ["The values with spin–orbit coupling rest on a further run, with no atom moved. All the others leave it out. With Pa to Cm we haven't tested the coupling's effect on the formation energy against measurement, and it can differ much between functionals and between programs.", "The hull is built from a list of measured and predicted phases of these elements, in the same method. Most of those were relaxed by a learned potential and then loosely by DFT, which in a few left the potential's cell as it was.", "In our tests the cohesive energies of Th to Cm missed by up to 1 eV per atom.", "A label such as K1 counts that element's sites, in the structure's order.", "The formation energy is relative to bcc K, tetragonal Pa, diamond Ge and O₂ molecules.", "Our list of phases has no other structure of this formula, so none was compared.", "Few compounds of Pa have been made, so a missing competing phase is likelier than usual.", "Protactinium has no stable isotope, so this crystal is radioactive.", "Where empty 5f levels set the gap, that in r²SCAN can be far narrower than a hybrid functional's, and we haven't tested it against measurement."], "values": {"formation_energy_eV_per_atom": -2.401, "energy_above_hull_meV_per_atom": 42, "cohesive_energy_eV_per_atom": 5.22, "band_gap_eV": 2.65, "gap_is_direct": false, "least_direct_gap_eV": 2.67, "density_g_per_cm3": 4.54, "volume_Å3_per_atom": 16.26, "magnetic_order": "none", "formation_energy_with_spin_orbit_eV_per_atom": -2.41, "band_gap_with_spin_orbit_eV": 2.59, "least_direct_gap_with_spin_orbit_eV": 2.6, "dimensions_of_bonding": 3, "is_polar": false, "nearest_neighbours_Å": {"Ge–O": 1.67, "Pa–O": 2.17, "K–O": 2.45}, "neighbours": {"K1": "12 O (6 at 3.12 and 6 at 3.39 Å)", "K2": "10 O (1 at 2.45, 6 at 2.94 and 3 at 3.18 Å)", "Pa": "6 O at 2.17 Å [PaO₆ octahedron]", "Ge": "4 O (1 at 1.67 and 3 at 1.79 Å) [GeO₄ tetrahedron, angles 103 to 115°]", "O1": "1 Ge at 1.67 Å and 4 K (1 at 2.45 and 3 at 3.39 Å)", "O2": "1 Ge at 1.79 Å, 1 Pa at 2.17 Å and 4 K (2 at 2.94, 1 at 3.12 and 1 at 3.18 Å)"}, "shortest_distances_of_other_pairs_Å": {"K–Ge": 3.43, "K–Pa": 3.7, "Pa–Ge": 3.95}, "lowest_mixture_of_other_formulas": [{"formula": "K2Ge4O9", "space_group": "P-3c1", "share_of_atoms": 0.357, "formation_energy_eV_per_atom": -1.929}, {"formula": "KPaO3", "space_group": "Pm-3m", "share_of_atoms": 0.357, "formation_energy_eV_per_atom": -3.368, "structure_is_from": "the Materials Project"}, {"formula": "K2GeO3", "space_group": "Cmce", "share_of_atoms": 0.286, "formation_energy_eV_per_atom": -1.932, "structure_is_by_analogy": true}], "energy_above_that_mixture_meV_per_atom": 42}, "structure": {"cell": {"a": 5.866, "c": 7.638}, "sites": [["K", "1a", 0, 0, 0], ["K", "2d", "1/3", "2/3", 0.3056], ["Pa", "1b", 0, 0, 0.5], ["Ge", "2d", "1/3", "2/3", 0.7652], ["O", "2d", "1/3", "2/3", 0.9844], ["O", "6i", 0.1739, 0.8261, 0.6641]], "relaxed_in": "r²SCAN", "before_relaxation": {"source": "a calculated one from the Alexandria database", "space_group": "P-3m1", "cell": {"a": 5.934, "c": 7.883}, "sites": [["K", "1a", 0, 0, 0], ["K", "2d", "1/3", "2/3", 0.2857], ["Pa", "1b", 0, 0, 0.5], ["Ge", "2d", "1/3", "2/3", 0.7557], ["O", "2d", "1/3", "2/3", 0.97], ["O", "6i", 0.1727, 0.8273, 0.6598]]}}, "notes_on_the_results": {"notes": ["DFT reaches this structure both by itself and after a learned potential has taken the relaxation's first steps. No distortion of lower symmetry was looked for, except any that an order of spins or orbitals brings, so the crystal may be unstable against one.", "Through its 6 O, Pa shares corners with 6 Ge. Through its 4 O, Ge shares corners with 3 Pa. That count leaves out K.", "No moments survive from a start with parallel spins.", "The band gap is indirect, from K to A. The least direct gap lies at L."]}, "run_times": {"relaxation_and_ground_state": ["The learned potential PET-MAD, first guess at the structure, which DFT may not use (14 atoms): 18 s on 4 vCPUs (Intel Xeon).", "r²SCAN single point, 4 runs (14 atoms): from 6 s (36 k-points) to 15 s (240 k-points) on 4 vCPUs (Intel Xeon), summing to 46 s.", "r²SCAN relaxation, 2 runs (14 atoms): 17 s (36 k-points, 7 steps) and 18 s (48 k-points, 6 steps) on 4 vCPUs (Intel Xeon).", "r²SCAN single point with band energies, 2 runs (14 atoms, 48 k-points): 8 s (bands at 14 k-points) and 14 s (bands at 40 k-points) on 4 vCPUs (Intel Xeon).", "r²SCAN+SOC single point with band energies (14 atoms, 36 k-points, bands at 10 k-points): 6 s on 16 vCPUs (Intel Xeon).", "Together these used 9.7 vCPU-minutes."]}}